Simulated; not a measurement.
{"material": "amorphous SiO₂/largely crystalline HfO₂ with an oxide layer of 50% La and 50% Sm", "family": "dipole layers between amorphous silica and largely crystalline hafnia", "design": {"dopant": "La", "codopant": "Sm", "share": 50}, "added_cations_1e14_per_cm2": {"La": 3.63, "Sm": 3.63}, "method": "Learned potentials made this structure. NEP89 quenched the two films, and PET-MAD relaxed them, and then, with every mass set to 25 u, melted the middle of the stack at 5000 K, held it at 3200 K for 4.5 ps, cooled it to 1400 K in 9 ps and then to 100 K, and relaxed it. r²SCAN in our DFT code at 500 eV (PAW, Γ point, dipole correction) then relaxed it for up to 12 steps, towards 0.12 eV/Å. Atoms tagged 0 stayed where the potentials put them, and those tagged 2 moved as one body. The undoped stacks' and crystalline oxides' values were calculated beforehand in our DFT code, with the same PAW files. A threshold shift is the vacuum step of a blank, which is the same stack with a layer of HfO₂, less this stack's. The learned potential is poor for open 4f shells, so it melted Y in place of Sm, and only the DFT relaxation tells the two apart. There Sm is trivalent, with its 4f electrons held in the core, so their levels are left out of the gap.", "check_against_measurements": "This method missed its check: for six elements, differences between mean shifts were 0.32 V off, where 0.25 was allowed and predicting no change gives 0.44. That supports a large change's direction, and not its size. The other quantities are unchecked. No measured shift was compared for Sm.", "limits": "There is no silicon channel, gate metal or fixed charge, and the layer was put at the interface by hand. The potentials have no explicit long-range electrostatics. PET-MAD's energies favour large dipoles more than r²SCAN's do, so it probably exaggerates differences between layers. The slab's free faces can set its gap. The melt's height is fixed by an assumed volume for each oxide, which the added thickness mostly repeats.", "note": "This is one small glass. Its step scatters from glass to glass by 0.6 to 1.2 V, depending on the layer, so only the mean of many is a prediction. A state's shares are as our DFT code divides it among the atoms, and another division would give other shares.", "caution": "Some of these results are doubtful; see the notes after them.", "zero_of_the_shifts": "The blank only adds HfO₂ to HfO₂, which should shift nothing, yet its vacuum step lies 0.26 ± 0.05 V from that of the stack with no layer, for an unknown cause. So the zero of these shifts is unsure by about that much, and those from the blank were mostly more negative than the measured ones.", "threshold_shift_of_all_cells_V": {"mean": -0.546, "standard_error": 0.072, "cells": 128, "mean_from_the_stack_with_no_layer": -0.282}, "r2SCAN": {"vacuum_step_hafnia_less_silica_eV": -1.465, "slab_gap_eV": 4.141, "highest_filled_state_shares": {"Si": 0.0, "O": 0.94, "Hf": 0.02, "La": 0.03, "Sm": 0.01}, "lowest_empty_state_shares": {"Si": 0.0, "O": 0.39, "Hf": 0.61, "La": 0.0, "Sm": 0.0}, "threshold_shift_V": -0.617, "largest_force_left_eV_per_angstrom": 0.109, "dopants": {"La": {"effective_coordination_number": 4.99, "oxygen_bond_angstrom": 2.401, "share_of_its_oxygens_on_Si": 0.25, "share_of_its_oxygens_on_Hf": 0.65}, "Sm": {"effective_coordination_number": 5.57, "oxygen_bond_angstrom": 2.325, "share_of_its_oxygens_on_Si": 0.55, "share_of_its_oxygens_on_Hf": 0.5}}, "Si_O_Si_bridges": 42, "oxygens_on_one_Si": 12, "O_O_bonds": 0}, "structure_from_the_learned_potentials": {"cell_angstrom": [10.5, 10.5, 29.0], "elements": "Si Si Si O O Si O Si O O O O O Si O Si O Si O O O Si O O Si O O O O O Si Si Si O Si Si O Si O O O O Si O Si O O O O O Si Si O O O Si Si O O O Si O O Si O O O O O O O O Hf O O O Hf O O O O O O O O O O O Hf Hf O O O O Hf O Hf Hf Hf Hf Hf O O O O Hf O Hf O Hf Hf O O O O Hf O O Hf O Hf Hf Hf O O Hf Hf O Hf Hf O O O O Hf O O O O O O O O O O La Sm Sm O O O La O O O Sm O Sm O O La La O O", "tags": "10000010011110101010001000001111110011000001101000111111111011110110100012221221221222211111122111212121121212221121112221122111221221211122122111111111111111111111", "positions_angstrom": [[4.089, 6.075, 11.808], [4.351, 6.326, 8.64], [2.448, 8.462, 7.791], [2.838, 4.144, 5.951], [7.627, 9.33, 5.093], [5.653, 1.527, 7.54], [5.191, 0.681, 8.838], [7.677, 0.293, 5.788], [6.146, 0.677, 6.221], [0.5, 4.069, 12.828], [9.3, 7.399, 12.324], [3.9, 6.255, 10.193], [4.724, 2.972, 10.693], [7.079, 5.138, 5.893], [7.343, 0.521, 11.898], [1.261, 4.443, 6.201], [10.152, 3.908, 10.265], [0.442, 7.311, 6.142], [3.914, 9.478, 10.596], [1.574, 8.473, 6.408], [0.241, 3.421, 5.4], [9.214, 2.897, 5.716], [8.552, 4.764, 12.479], [8.537, 1.519, 5.057], [8.112, 7.9, 5.723], [5.745, 7.101, 8.482], [7.882, 7.853, 7.344], [10.353, 6.924, 7.592], [2.24, 3.832, 9.974], [9.946, 10.434, 11.684], [0.202, 7.428, 9.111], [8.821, 0.919, 11.221], [8.438, 7.616, 10.967], [0.78, 6.109, 9.862], [7.291, 6.694, 8.333], [4.309, 4.074, 6.63], [2.532, 9.783, 12.964], [6.754, 9.621, 12.573], [3.362, 9.729, 8.139], [4.557, 2.524, 6.942], [8.149, 4.062, 5.332], [8.451, 0.153, 7.205], [8.473, 1.536, 8.074], [9.561, 8.229, 9.918], [3.821, 0.064, 9.41], [7.405, 5.312, 7.485], [1.42, 8.475, 9.038], [3.285, 7.091, 7.705], [7.002, 2.208, 8.144], [9.685, 7.836, 5.289], [3.792, 9.141, 12.169], [9.694, 3.849, 11.835], [7.853, 6.497, 9.864], [3.849, 7.566, 12.437], [8.973, 2.388, 11.934], [8.893, 0.019, 15.964], [3.177, 2.677, 10.597], [8.839, 1.179, 9.612], [2.604, 2.522, 12.179], [4.376, 4.826, 8.064], [2.113, 3.871, 13.033], [5.494, 5.467, 12.208], [2.88, 5.166, 12.476], [0.904, 4.547, 9.431], [0.984, 4.418, 7.82], [2.839, 1.264, 9.866], [5.103, 9.939, 12.783], [9.368, 2.627, 7.314], [9.844, 9.962, 14.815], [7.318, 6.586, 5.159], [1.026, 5.926, 5.563], [5.529, 4.662, 5.704], [1.391, 9.773, 19.774], [3.9, 6.412, 22.121], [6.387, 1.165, 23.88], [3.9, 9.911, 22.122], [6.552, 2.799, 19.747], [6.43, 6.412, 21.923], [1.182, 6.408, 21.944], [5.745, 4.655, 20.048], [6.386, 4.663, 23.877], [3.588, 1.158, 23.94], [5.21, 1.191, 20.238], [8.827, 8.159, 23.943], [1.142, 4.658, 23.9], [6.387, 8.168, 23.873], [9.156, 2.905, 22.128], [8.232, 3.318, 18.663], [6.546, 9.913, 19.87], [4.065, 8.156, 18.439], [5.291, 8.218, 20.295], [0.203, 4.655, 20.3], [5.615, 6.775, 18.164], [6.429, 9.918, 21.919], [2.439, 6.409, 23.523], [8.885, 6.584, 16.783], [1.596, 6.356, 19.826], [9.569, 4.897, 17.929], [10.274, 1.156, 22.423], [9.383, 1.632, 18.698], [7.68, 9.91, 23.508], [2.825, 9.89, 18.178], [1.184, 9.91, 21.942], [2.547, 1.192, 19.906], [2.798, 4.641, 19.853], [2.438, 2.907, 23.523], [7.752, 1.018, 19.699], [10.271, 4.656, 22.426], [0.016, 8.128, 20.281], [7.68, 6.409, 23.51], [2.439, 9.909, 23.524], [9.156, 9.907, 22.126], [5.458, 9.936, 18.214], [7.795, 8.426, 19.564], [6.431, 2.908, 21.92], [1.641, 3.065, 19.864], [0.274, 9.372, 18.08], [0.308, 3.066, 18.313], [7.679, 2.906, 23.509], [3.587, 8.159, 23.94], [5.018, 4.661, 22.404], [6.044, 2.337, 15.798], [6.662, 6.568, 19.818], [1.184, 2.903, 21.941], [3.902, 2.91, 22.124], [9.341, 7.917, 18.319], [3.952, 1.1, 18.384], [7.115, 9.14, 14.054], [5.017, 8.163, 22.402], [5.019, 1.161, 22.403], [5.8, 4.234, 16.059], [1.143, 8.16, 23.9], [8.826, 4.656, 23.941], [2.619, 8.173, 20.05], [10.272, 8.159, 22.425], [9.797, 1.127, 16.819], [0.009, 1.063, 20.22], [0.368, 6.412, 18.254], [1.143, 1.16, 23.9], [8.829, 1.155, 23.942], [2.893, 6.594, 18.084], [9.157, 6.408, 22.131], [3.586, 4.66, 23.938], [1.916, 0.7, 15.414], [10.066, 4.245, 16.061], [6.438, 3.461, 12.107], [0.218, 9.032, 13.028], [6.029, 9.449, 15.989], [7.14, 8.532, 11.393], [0.689, 7.497, 14.597], [2.402, 3.361, 14.538], [4.334, 4.775, 17.692], [7.525, 0.927, 15.692], [5.438, 2.349, 13.918], [2.827, 2.696, 17.758], [3.454, 1.21, 14.026], [5.563, 2.471, 18.046], [1.1, 2.56, 16.216], [4.136, 8.439, 16.358], [4.645, 0.898, 16.061], [1.769, 8.991, 16.085], [9.487, 6.051, 14.543], [8.266, 9.366, 16.975], [8.401, 6.005, 19.214]]}, "structure_after_r2SCAN": {"cell_angstrom": [10.5, 10.5, 29.0], "elements": "Si Si Si O O Si O Si O O O O O Si O Si O Si O O O Si O O Si O O O O O Si Si Si O Si Si O Si O O O O Si O Si O O O O O Si Si O O O Si Si O O O Si O O Si O O O O O O O O Hf O O O Hf O O O O O O O O O O O Hf Hf O O O O Hf O Hf Hf Hf Hf Hf O O O O Hf O Hf O Hf Hf O O O O Hf O O Hf O Hf Hf Hf O O Hf Hf O Hf Hf O O O O Hf O O O O O O O O O O La Sm Sm O O O La O O O Sm O Sm O O La La O O", "tags": "10000010011110101010001000001111110011000001101000111111111011110110100012221221221222211111122111212121121212221121112221122111221221211122122111111111111111111111", "positions_angstrom": [[4.247, 6.076, 11.752], [4.351, 6.326, 8.64], [2.448, 8.462, 7.791], [2.838, 4.144, 5.951], [7.627, 9.33, 5.093], [5.653, 1.527, 7.54], [5.242, 0.636, 8.813], [7.677, 0.293, 5.788], [6.146, 0.677, 6.221], [0.696, 4.043, 12.837], [9.37, 7.319, 12.227], [3.912, 6.304, 10.18], [4.828, 2.938, 10.51], [7.079, 5.138, 5.893], [7.524, 0.512, 11.743], [1.261, 4.443, 6.201], [10.291, 3.845, 10.282], [0.442, 7.311, 6.142], [4.07, 9.476, 10.582], [1.574, 8.473, 6.408], [0.241, 3.421, 5.4], [9.214, 2.897, 5.716], [8.718, 4.687, 12.437], [8.537, 1.519, 5.057], [8.112, 7.9, 5.723], [5.745, 7.101, 8.482], [7.882, 7.853, 7.344], [10.353, 6.924, 7.592], [2.359, 3.857, 9.885], [10.147, 10.383, 11.46], [0.232, 7.405, 9.096], [9.023, 0.913, 11.157], [8.491, 7.551, 10.902], [0.819, 6.098, 9.857], [7.291, 6.694, 8.333], [4.309, 4.074, 6.63], [2.792, 9.734, 12.945], [6.996, 9.616, 12.428], [3.362, 9.729, 8.139], [4.557, 2.524, 6.942], [8.149, 4.062, 5.332], [8.451, 0.153, 7.205], [8.473, 1.536, 8.074], [9.568, 8.202, 9.85], [3.877, 0.041, 9.395], [7.405, 5.312, 7.485], [1.442, 8.462, 9.052], [3.285, 7.091, 7.705], [7.002, 2.208, 8.144], [9.685, 7.836, 5.289], [4.045, 9.11, 12.15], [9.891, 3.779, 11.862], [7.888, 6.423, 9.832], [4.151, 7.55, 12.434], [9.244, 2.296, 12.0], [9.305, 0.102, 15.775], [3.277, 2.679, 10.486], [8.925, 1.283, 9.586], [2.757, 2.574, 12.07], [4.376, 4.826, 8.064], [2.326, 3.916, 12.946], [5.636, 5.402, 12.066], [2.981, 5.256, 12.388], [0.981, 4.541, 9.421], [0.984, 4.418, 7.82], [2.887, 1.239, 9.835], [5.364, 9.912, 12.758], [9.368, 2.627, 7.314], [10.283, 10.065, 14.64], [7.318, 6.586, 5.159], [1.026, 5.926, 5.563], [5.529, 4.662, 5.704], [1.854, 9.873, 19.532], [4.416, 6.496, 21.881], [6.903, 1.25, 23.64], [4.416, 9.996, 21.883], [6.989, 2.882, 19.513], [6.946, 6.496, 21.683], [1.699, 6.492, 21.704], [6.191, 4.744, 19.808], [6.902, 4.747, 23.638], [4.104, 1.242, 23.701], [5.668, 1.268, 19.998], [9.343, 8.244, 23.704], [1.658, 4.743, 23.66], [6.903, 8.252, 23.633], [9.673, 2.989, 21.889], [8.68, 3.41, 18.526], [6.982, 9.998, 19.63], [4.48, 8.24, 18.215], [5.743, 8.3, 20.063], [0.684, 4.761, 20.054], [6.06, 6.885, 17.907], [6.945, 10.003, 21.679], [2.955, 6.493, 23.284], [9.198, 6.654, 16.678], [2.052, 6.453, 19.581], [9.985, 4.986, 17.815], [10.79, 1.241, 22.184], [9.831, 1.718, 18.538], [8.196, 9.994, 23.268], [3.258, 9.97, 17.952], [1.7, 9.994, 21.703], [3.016, 1.274, 19.67], [3.279, 4.754, 19.644], [2.955, 2.992, 23.283], [8.193, 1.094, 19.476], [10.788, 4.741, 22.186], [0.494, 8.204, 20.053], [8.196, 6.494, 23.27], [2.955, 9.993, 23.284], [9.672, 9.992, 21.887], [5.872, 10.004, 17.994], [8.231, 8.514, 19.349], [6.948, 2.992, 21.681], [2.154, 3.162, 19.622], [0.696, 9.477, 17.869], [0.735, 3.152, 18.157], [8.196, 2.99, 23.27], [4.103, 8.243, 23.7], [5.534, 4.746, 22.164], [6.498, 2.421, 15.57], [7.092, 6.657, 19.58], [1.7, 2.987, 21.702], [4.418, 2.994, 21.885], [9.77, 8.007, 18.128], [4.397, 1.18, 18.123], [7.557, 9.145, 13.83], [5.533, 8.247, 22.162], [5.536, 1.246, 22.164], [6.31, 4.324, 15.826], [1.659, 8.245, 23.661], [9.342, 4.74, 23.702], [3.082, 8.261, 19.822], [10.789, 8.244, 22.186], [10.155, 1.214, 16.657], [0.486, 1.125, 20.013], [0.804, 6.516, 18.015], [1.66, 1.245, 23.661], [9.346, 1.24, 23.702], [3.323, 6.67, 17.85], [9.673, 6.493, 21.892], [4.102, 4.745, 23.699], [2.349, 0.719, 15.36], [10.323, 4.306, 15.927], [6.65, 3.444, 11.804], [0.475, 8.937, 12.82], [6.426, 9.463, 15.764], [7.205, 8.499, 11.255], [0.904, 7.441, 14.479], [2.805, 3.459, 14.404], [4.8, 4.872, 17.448], [7.952, 0.997, 15.433], [5.855, 2.402, 13.701], [3.276, 2.831, 17.597], [3.825, 1.243, 13.862], [6.018, 2.563, 17.801], [1.467, 2.64, 16.043], [4.467, 8.494, 16.125], [5.078, 1.016, 15.888], [2.114, 8.973, 15.868], [9.637, 6.039, 14.467], [8.692, 9.439, 16.766], [8.862, 6.1, 19.096]]}, "notes_on_the_results": {"known_limit": "Where our DFT code holds a lanthanide's 4f shell in the core, it uses pslibrary's PAW files with an added f projector. That projector was set by agreement with VASP, so a repeat in VASP isn't wholly independent. "}, "run_times": ["melt and quench of 2 cells with the learned potential PET-MAD, 64 runs (164 atoms): 2,513 to 6,662 s each on 4 vCPUs (AMD EPYC, Intel Xeon).", "r²SCAN relaxation in our DFT code, 128 runs (164 atoms): 166 to 1,082 s each on 16 vCPUs (AMD EPYC, Intel Xeon).", "HSE06 single point in our DFT code, 4 runs (164 atoms): 564 to 1,004 s each on 16 vCPUs (AMD EPYC, Intel Xeon)."]}